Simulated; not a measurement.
{"formula": "La2RhSn2", "space_group": "C2/m", "property": "orbital make-up of the electronic states", "method": {"name": "r²SCAN, with Löwdin's projections of the states", "program": "our DFT code", "known_error": "In our tests on 61 crystals, our DFT code and VASP agreed within 0.05 eV on a centre and 1 point on a share nine times in ten, but another choice of orbitals often changes a share by 10 to 60% of itself, and typically moves a centre by 0.1 eV, or by 0.3 for an early metal's d and 0.7 for a metal's p."}, "notes": ["Our DFT code projects the states on free atoms' orbitals, made orthogonal by Löwdin's method, and our own script averages over energy, so counts and shares are approximate.", "A shell's centre is the mean energy of the middle 80% of its filled states, over all its element's atoms, and its marks are the means around their 10% and 90% points. Its count includes its share of the bonds, so a formally empty shell has one too.", "Energies are from the Fermi level, and states are counted down to −12 eV, or −17 for La 5d, Sn 5s and Sn 5p. A shell may have gaps between its marks, so its centre is a mean and needn't be a level. Weight in a distant band can pull a mark far out, and the centre too.", "Densities of states are of both spins, and are converged to about 5%, except beside narrow peaks and in dips. Those at the Fermi level are averaged over about 0.1 eV, so beside a steep edge they take in its tail.", "The rest of the states lies in shells that aren't named, such as most elements' outer s, or in no orbital, as between the atoms. Most metals' empty p shells aren't projected on, so their neighbours' counts and shares take in part of that weight.", "The d shell of La is wide enough to take in part of the neighbours' states, so its weight in the filled states and at the Fermi level can be too high.", "The f shell of La is empty in the free atom, so its count is mixed in from other states, and its weight in the filled states and at the Fermi level depends much on the projection.", "These states are calculated without spin–orbit coupling, which would split Sn 5p."], "structure": {"cell": {"a": 12.022, "b": 4.274, "c": 12.526, "beta": 118.37}, "sites": [["La", "4i", 0.0727, 0, 0.3556], ["La", "4i", 0.2029, 0, 0.1174], ["Rh", "4i", 0.2764, 0, 0.7065], ["Sn", "4i", 0.3723, 0, 0.4084], ["Sn", "4i", 0.4825, 0, 0.1116]], "relaxed_in": "r²SCAN", "starting_structure": "a calculated one from the Alexandria database"}, "values": {"filled_shells": {"La 5d": {"electrons_per_atom": 2.0, "centre_eV": -2.07, "lower_mark_eV": -5.9, "upper_mark_eV": -0.4}, "La 4f": {"electrons_per_atom": 0.2, "centre_eV": -1.39, "lower_mark_eV": -3.6, "upper_mark_eV": -0.2}, "Rh 4d": {"electrons_per_atom": 8.4, "centre_eV": -2.23, "lower_mark_eV": -3.2, "upper_mark_eV": -1.0}, "Sn 5s": {"electrons_per_atom": 1.4, "centre_eV": -7.36, "lower_mark_eV": -8.5, "upper_mark_eV": -4.4}, "Sn 5p": {"electrons_per_atom": 2.8, "centre_eV": -2.06, "lower_mark_eV": -4.1, "upper_mark_eV": -0.4}}, "states_at_the_fermi_level_per_eV_per_atom": 0.44, "mean_states_per_eV_per_atom_in_ranges_from_the_fermi_level": {"−1.5 to 0 eV": 0.79, "−0.3 to 0 eV": 0.6, "0 to 0.3 eV": 0.46, "0 to 1.5 eV": 0.64}, "shares_at_the_fermi_level_percent": {"La 5d": 36, "Sn 5p": 35, "Rh 4d": 16, "La 4f": 6, "Sn 5s": 2, "the rest": 5}, "states_at_the_fermi_level_per_eV_per_atom_of_its_element": {"La 5d": 0.4, "La 4f": 0.065, "Rh 4d": 0.35, "Sn 5s": 0.018, "Sn 5p": 0.38}}, "ground_state": {"method": "r²SCAN", "program": "our DFT code", "energy_above_hull_meV_per_atom": 46, "magnetic_order": "none"}, "notes_on_the_results": {"notes": ["Within 1.5 eV of the Fermi level the density of states, per eV and atom and averaged over about 0.1 eV, is highest (1.04) at +1.05 eV. It stays above half of that from +0.28 to +1.28 eV. Within 1.5 eV of the Fermi level it is lowest (0.40) at +1.45 eV."]}, "run_times": {"this_property": ["Our DFT code, r²SCAN single point with density of states (10 atoms, 9×9×9 k-mesh, 17×17×17 k-mesh for the density of states): 9.7 min on 16 vCPUs (AMD EPYC)."]}}